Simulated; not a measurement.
{"formula": "CuTa2S6", "space_group": "C2/m", "property": "magnetic moments under pressure", "method": {"name": "r²SCAN+rVV10, from cells of slightly less and more volume with the shape and atoms relaxed, at 0 K", "program": "dft", "known_error": "In our tests of r²SCAN on three strongly magnetic metals, the net moment's fall with pressure was within 12% of the measured one in two of them, but three times too small in YFe₂, and in 29 crystals whose d ln m/d ln V was 1 or more, another meta-GGA found no magnetic order in half, and typically differed by a factor of two in the rest."}, "notes": ["Its molecules, chains or layers are only weakly bound to one another, so the modulus, and any slope per GPa, is rough.", "The values leave out spin–orbit coupling."], "caution": "The crystal's structure or ground state is in some doubt; see the notes after the results.", "values": {"log_moment_slope_with_log_volume": 1.07, "hydrostatic_bulk_modulus_GPa": 31.8}, "structure": {"cell": {"a": 11.985, "b": 3.276, "c": 10.026, "beta": 117.48}, "sites": [["Cu", "2a", 0, 0, 0], ["Ta", "4i", 0.3137, 0, 0.7068], ["S", "4i", 0.0123, 0, 0.2324], ["S", "4i", 0.214, 0, 0.1256], ["S", "4i", 0.3422, 0, 0.4636]], "relaxed_in": "r²SCAN+rVV10", "starting_structure": "a calculated one from the Alexandria database"}, "ground_state": {"method": "r²SCAN+rVV10", "program": "dft", "energy_above_hull_meV_per_atom": 70, "magnetic_order": "antiferromagnetic"}, "notes_on_the_results": {"notes": ["With 2% less and more volume (steps of 0.02 in ln V), and the shape and atoms relaxed, in the same magnetic order, the pressure changes by +0.71 and −0.56 GPa, which is a bulk modulus of 31.8 GPa. Each 1% of volume changes a by 0.78%, b by 0.09% and c by 0.43%, and the angles too.", "The integral of the spin density's size, which is 0.06 μB per atom, changes by −1.87% when squeezed and by +2.40% when stretched, so d ln m/d ln V is 1.07.", "The remaining notes are on the crystal's structure and ground state.", "Only some starts reach its moments, and DFT often gives such a metal moments that the real one lacks, so this one's may not be real."]}, "run_times": {"this_property": ["r²SCAN+rVV10 relaxation in a fixed cell, 11 runs (18 atoms, 288 k-points, spin-polarised): from 55 s (3 steps) to 3.4 min (5 steps) on 16 vCPUs, summing to 25 min."]}}